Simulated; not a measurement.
{"property": "migration barrier of a dopant or an impurity", "host": "CaF2", "host_structure": "fluorite-type", "guest": "O", "defect": "interstitial O", "charge": -2, "unpaired_electrons": 0, "choice_of_charge": "A rough first look in r²SCAN tried the charges +2, 0 and −2. This one was taken as the lowest of those over part of the gap. It needn't be the stable one at a given Fermi level.", "definition": "The highest point of the lowest path that was found on which the guest can travel without end in at least one direction, counted from the defect's lowest form (a form is a relaxed local minimum), at a fixed charge and spin. As for diffusion in equilibrium, the path needn't pass through that form, though a guest that starts there has to get out of it first. The guest may take a host atom's site while that atom stays beside it (within 3.3 Å for the lowest form, unless the path has a lower one, and about 4.7 Å on the way, or 0.3 Å more in the larger cell). It leaves out the energy to form the defect, and any trapping at others.", "method": "Plane-wave PAW DFT in our DFT code, on the host's r²SCAN lattice, with the supercell fixed and all atoms free. Forms were relaxed from many starts and joined by climbing-image elastic bands, in r²SCAN at 420 eV, in 81 sites with one mean-value k-point. The search then went on from its low forms and hops in 324 sites with the Γ point. In all it took 61 relaxations and 41 bands in r²SCAN. r²SCAN's barrier is from single points on the deciding structures, at 520 eV with one mean-value k-point. HSE06's adds to each of those the change from r²SCAN to HSE06 in the 81-site cell, where both relaxed the forms and the bands. HSE06 had no search of its own. The barrier has no spin polarisation. Single points at 420 eV, with the searches' k-points, then tested the lowest form and the highest saddle against r²SCAN's triplet and, if that lay under 2.5 eV above, against a start with opposite spins. Warnings about magnetism can come from those. A charged cell has a uniform background, and no correction, which would nearly cancel in a barrier. There is no zero-point, thermal, spin–orbit or added dispersion term.", "known_errors": "Against measured barriers of interstitials, r²SCAN missed 13 in covalent semiconductors, mostly silicon, by 0.11 eV on average (at worst 0.75 too low); 5 of H, Li and He in TiO₂, SnO₂ and In₂O₃ by 0.42 eV on average (at worst 1.15 too low); and 10 loosely measured ones, most in nitrides, by 0.43 eV on average (at worst 1.15 too low). HSE06 did about as well. None was of a halogen or in HfO₂, ZrO₂ or Al₂O₃, and a measured barrier can include trapping or be along a harder direction. The search can miss a lower form or path. A second one, with other random starts and twice the effort, moved 3 of 97 barriers by over 0.1 eV. VASP, on the same structures, came within 0.02 eV of 18 r²SCAN barriers of closed-shell defects in hosts with a gap, on average, and 0.11 at worst.", "doubts": ["Some of these results are doubtful; see the notes after them."], "migration_barrier_eV": {"r2SCAN": 1.5, "HSE06": 1.51}, "r2SCAN_barrier_is_for_travel": "in all three dimensions", "directions": {"about": "These are r²SCAN's as relaxed, and those by extent count from form A. Directions and planes are in the conventional cell, and stand for their equivalents, which together may span more dimensions than one path does. All but the lowest had a lighter search, and so are upper bounds.", "r2SCAN_barriers_by_extent_of_travel_eV": {"in all three dimensions": 1.5}}, "path": {"about": "Structures and energies here are r²SCAN's as relaxed, before the final single points, and energies count from form A. A letter stands for all of a form's copies by symmetry, and a hop may be taken either way. Up to five of the lowest forms are listed, with those on the path. Other atoms than those named may lie well off their sites.", "forms": {"A": {"r2SCAN_energy_eV": 0.0, "is": "O on a site of F, with a displaced F atom 2.6 Å from it. Nearest to the guest are 4 Ca at 2.13 to 2.20 Å and 1 F at 2.64 Å."}, "B": {"r2SCAN_energy_eV": 1.06, "is": "O between the sites. Nearest to the guest are 6 Ca at 2.44 Å and 8 F at 2.59 Å."}}, "hops": [{"hop": 1, "between": ["A", "A"], "largest_moves": "O by 2.6 Å, F by 2.4 Å and F by 2.4 Å", "r2SCAN_energies_along_it_eV": [0.0, 0.22, 0.72, 1.3, 1.5, 1.37, 1.04, 0.44, 0.13, 0.0], "is_the_highest": true}], "a_sequence_of_hops_that_repeats": [1], "at_the_highest_saddle": "Nearest to the guest are 2 Ca at 2.13 Å and 2 Ca at 2.54 Å."}, "r2SCAN_as_relaxed_by_sites_in_the_supercell_eV": {"81": 1.55, "324": 1.5, "81, for the larger cell's form and saddle": 1.55}, "structures": {"about": "The cells are the host's r²SCAN ones. The atoms are those within 4.5 Å of the guest, in Å from it, as r²SCAN relaxed them. The saddle needn't lie beside the lowest form.", "space_group": "Fm-3m (225)", "conventional_cell_ang": [[5.439, 0.0, 0.0], [0.0, 5.439, 0.0], [0.0, 0.0, 5.439]], "supercell_ang": [[0.0, 0.0, 16.316], [16.316, 0.0, 0.0], [0.0, 16.316, 0.0]], "lowest_form": ["O 0.00 0.00 0.00", "Ca -1.23 -1.23 -1.23", "Ca 1.36 -1.08 1.36", "Ca 1.36 1.36 -1.08", "Ca -1.08 1.36 1.36", "F 1.53 1.53 1.53", "F 0.08 -2.77 0.08", "F -2.77 0.08 0.08", "F 0.08 0.08 -2.77", "F 0.01 0.02 2.94", "F 2.94 0.02 0.01", "F 0.01 2.94 0.01", "F -2.66 -2.65 0.10", "F 0.10 -2.65 -2.66", "F -2.66 0.10 -2.66", "F 0.06 -2.65 2.81", "F 2.81 -2.65 0.06", "F -2.65 0.06 2.81", "F 2.81 0.06 -2.65", "F -2.65 2.81 0.06", "F 0.06 2.81 -2.65", "F 2.90 -0.01 2.90", "F -0.02 2.90 2.90", "F 2.90 2.90 -0.02", "Ca 1.44 -3.98 -1.26", "Ca -1.26 -3.98 1.44", "Ca -3.98 -1.26 1.44", "Ca 1.44 -1.26 -3.98", "Ca -3.98 1.44 -1.26", "Ca -1.26 1.44 -3.98", "Ca 1.45 1.45 4.00", "Ca 4.00 1.45 1.45", "Ca 1.45 4.00 1.45"], "highest_saddle": ["O 0.00 0.00 0.00", "Ca -0.95 -0.12 -1.90", "Ca 1.90 0.12 0.95", "Ca -0.64 2.32 0.79", "Ca -0.79 -2.33 0.64", "F -2.30 1.44 -0.57", "F 0.57 -1.44 2.30", "F 0.52 1.30 2.52", "F -2.52 -1.30 -0.52", "F 1.59 2.37 0.49", "F -0.49 -2.37 -1.59", "F 0.50 1.41 -3.05", "F 3.05 -1.42 -0.50", "F -2.21 1.34 2.23", "F -2.23 -1.34 2.21", "Ca -0.85 -0.06 3.59", "Ca -3.59 0.06 0.85", "F 3.43 1.27 -0.61", "F 0.61 -1.27 -3.43", "Ca 1.93 2.73 -1.77", "Ca 1.77 -2.73 -1.92", "F 0.40 4.13 -0.65", "F 0.65 -4.13 -0.40", "F -2.26 1.38 -3.29", "F 3.29 -1.38 2.26", "F 3.35 1.38 2.32", "F -2.33 -1.38 -3.35"]}, "notes_on_the_results": {"doubts": ["In r²SCAN a form with the displaced host atom further from the guest, or the host further rearranged, lies up to 0.1 eV below the lowest compact form. It isn't the zero here, so the barrier may be too low by that much, or the defect may break up before it travels."]}, "warnings_in_any_run_including_those_set_aside": {"cutoff_below_recommended": "The cutoff of 420 eV is below the recommended 500 eV.", "neb_end_point": "The last end point is at least 1.189 eV higher than another geometry on the same side of the energy maximum, so the barrier from this end point is underestimated."}, "run_times": ["a first look at one charge, with several r²SCAN relaxations side by side, in our DFT code (82 atoms): 262 s on 16 vCPUs (AMD EPYC).", "a stretch of the search, which is many r²SCAN relaxations and elastic bands, in our DFT code, 2 runs (82 to 325 atoms): 3,714 to 3,900 s each on 16 vCPUs (AMD EPYC).", "r²SCAN single point, in our DFT code, 2 runs (82 atoms): 21 to 26 s each on 16 vCPUs (AMD EPYC).", "r²SCAN single point, at the higher cutoff and on the finer mesh, in our DFT code, 4 runs (325 atoms): 146 to 164 s each on 16 vCPUs (AMD EPYC).", "relaxations in r²SCAN and then in HSE06, in our DFT code (82 atoms): 67 s on 16 vCPUs (AMD EPYC).", "elastic bands in r²SCAN and then in HSE06, with their ends' relaxations, in our DFT code, 3 runs (82 atoms): 342 to 438 s each on 16 vCPUs (AMD EPYC).", "HSE06 single point, in our DFT code (82 atoms): 58 s on 16 vCPUs (AMD EPYC).", "r²SCAN single points that test a closed shell against spin-polarised states, in our DFT code, 3 runs (82 to 325 atoms): 56 to 500 s each on 16 vCPUs (AMD EPYC)."]}